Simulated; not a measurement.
{"formula": "Sr11Cd6Sb12", "space_group": "C2/m", "property": "Bader charges", "method": {"name": "r²SCAN+rVV10, with Bader's analysis of the density", "program": "our DFT code", "known_error": "In our tests on over 100 crystals, our DFT code's and VASP's mean charges of an element differed by 0.01 e in the median, and by about 0.3 e at most, in perchlorates, where our DFT code's match a calculation with all the electrons."}, "notes": ["Sites are numbered by element in the order of the structure's list, and are given only where an element's atoms differ by 0.05 e or more.", "A Bader charge is not an oxidation state: in a salt it's usually smaller, and in an alloy it also counts how the atoms share the space.", "Our own script averages the atoms' charges, and gives any maximum of the density on a bond between two like atoms of a non-metal or metalloid to those atoms.", "The values leave out spin–orbit coupling.", "The remaining notes are on the crystal's structure and ground state.", "Without spin–orbit coupling, a narrow gap in r²SCAN+rVV10 of a compound of Sb, Te, Hg or Tl can be too wide as well as too narrow.", "With spin–orbit coupling a gap in r²SCAN+rVV10 is usually too narrow, so it needn't be nearer the real one than the gap without."], "caution": "The crystal's structure or ground state is in some doubt; see the notes after the results.", "structure": {"cell": {"a": 32.944, "b": 4.776, "c": 12.617, "beta": 109.83}, "sites": [["Sr", "2a", 0, 0, 0], ["Sr", "4i", 0.0189, 0, 0.681], ["Sr", "4i", 0.1138, 0, 0.5062], ["Sr", "4i", 0.1261, 0, 0.0163], ["Sr", "4i", 0.2, 0, 0.343], ["Sr", "4i", 0.2785, 0, 0.1328], ["Cd", "4i", 0.2188, 0, 0.6677], ["Cd", "4i", 0.3998, 0, 0.255], ["Cd", "4i", 0.4527, 0, 0.7547], ["Sb", "4i", 0.0894, 0, 0.2329], ["Sb", "4i", 0.1495, 0, 0.7833], ["Sb", "4i", 0.2951, 0, 0.8646], ["Sb", "4i", 0.3088, 0, 0.4685], ["Sb", "4i", 0.4536, 0, 0.1161], ["Sb", "4i", 0.457, 0, 0.499]], "relaxed_in": "r²SCAN+rVV10", "starting_structure": "a measured one from the Crystallography Open Database"}, "values": {"mean_charges_e": {"Sr": 1.41, "Cd": 0.11, "Sb": -1.35}, "charges_of_unlike_sites_e": {"Cd1": 0.05, "Cd2": 0.14, "Cd3": 0.14, "Sb1": -1.25, "Sb2": -1.24, "Sb3": -1.68, "Sb4": -1.35, "Sb5": -1.44, "Sb6": -1.12}, "mean_basin_volumes_Å3": {"Sr": 21.0, "Cd": 24.9, "Sb": 46.1}}, "ground_state": {"method": "r²SCAN+rVV10", "program": "our DFT code", "energy_above_hull_meV_per_atom": 0, "magnetic_order": "none"}, "notes_on_the_results": {"notes": ["The remaining notes are on the crystal's structure and ground state.", "The ground state's band edges weren't searched for again with spin–orbit coupling, so its gap with that may be too wide."]}, "run_times": {"this_property": ["Our DFT code, r²SCAN+rVV10 single point with Bader charges (29 atoms, 48 k-points): 52 s on 16 vCPUs (AMD EPYC)."]}}